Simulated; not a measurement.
{"formula": "VWMo", "space_group": "Amm2", "property": "electric field gradients and quadrupole couplings", "method": {"name": "r²SCAN", "program": "dft", "known_error": "In our tests on 74 crystals, 83 quadrupole couplings of various elements lay typically 10% from the measured ones, and within 25% four times in five, though small ones can be far off."}, "notes": ["The gradients are for atoms at rest. Vzz is the tensor's principal value of largest size. A coupling is the size of eQVzz/h, for the isotope's tabulated quadrupole moment Q (Stone, IAEA, INDC(NDS)-0833, 2021). A site's number counts its element's sites in the structure's order.", "Spin–orbit coupling is left out, which can move the gradients at and beside W. In our tests it moved some heavy elements' by next to nothing, and Bi's in Bi₂Se₃ by over half.", "We haven't compared a gradient at W1 and W2 with measurement, so the known error doesn't cover it."], "caution": "Some of these results are doubtful; see the notes after them.", "values": {"sites": {"V1": {"Vzz_1e21_V_per_m2": 0.52, "asymmetry": 0.46, "Vzz_axis": "along a", "isotope": "51V", "quadrupole_coupling_size_MHz": 0.659, "highest_NQR_line_MHz": 0.138}, "V2": {"Vzz_1e21_V_per_m2": -0.11, "asymmetry": 0.16, "Vzz_axis": "along b", "isotope": "51V", "quadrupole_coupling_size_MHz": 0.142, "highest_NQR_line_MHz": 0.03}, "W1": {"Vzz_1e21_V_per_m2": 1.81, "asymmetry": 0.33}, "W2": {"Vzz_1e21_V_per_m2": 2.8, "asymmetry": 0.93}, "Mo1": {"Vzz_1e21_V_per_m2": -0.6, "asymmetry": 0.38, "isotope": "95Mo", "quadrupole_coupling_size_MHz": 0.318, "highest_NQR_line_MHz": 0.093}, "Mo2": {"Vzz_1e21_V_per_m2": -0.58, "asymmetry": 0.16, "isotope": "95Mo", "quadrupole_coupling_size_MHz": 0.307, "highest_NQR_line_MHz": 0.091}}}, "structure": {"cell": {"a": 4.399, "b": 4.373, "c": 9.293}, "sites": [["V", "2a", 0, 0, 0], ["V", "2b", 0.5, 0, 0.1646], ["W", "2a", 0, 0, 0.3297], ["W", "2b", 0.5, 0, 0.4978], ["Mo", "2a", 0, 0, 0.6642], ["Mo", "2b", 0.5, 0, 0.8323]], "relaxed_in": "r²SCAN", "starting_structure": "a calculated one from the Alexandria database"}, "ground_state": {"method": "r²SCAN", "program": "dft", "energy_above_hull_meV_per_atom": 10, "magnetic_order": "none"}, "notes_on_the_results": {"notes": ["By Löwdin's projections, V1's d orbitals hold 3.90 electrons, and dxy + dx²−y² − (dxz + dyz)/2 − dz² is 0.00, with z along the axis of Vzz; V2's d orbitals hold 3.92 electrons, and dxy + dx²−y² − (dxz + dyz)/2 − dz² is +0.01, with z along the axis of Vzz. These counts move charge from anions to cations, so they compare only between sites with like neighbours, and to about 0.03 electron. A positive imbalance makes Vzz more positive, but uneven p orbitals, which aren't counted, often outweigh it.", "At W1, W2, Mo1 and Mo2, a coarser mesh of k-points may change the gradient by up to a quarter, or by 0.04 × 10²¹ V/m² where it is small.", "Where the asymmetry is near 1, Vzz's sign and axis say little.", "The remaining notes are on the crystal's structure and ground state.", "Another structure of this formula, one from OQMD in space group I4mm, lies 10 meV per atom below the crystal."]}, "run_times": {"this_property": ["r²SCAN single point with electric field gradients (6 atoms, 4,500 k-points): 44 s on 16 vCPUs (Intel Xeon).", "r²SCAN single point with electric field gradients (6 atoms, 2,160 k-points): 56 s on 4 vCPUs (Intel Xeon).", "r²SCAN single point (6 atoms, 972 k-points): 41 s on 4 vCPUs (Intel Xeon).", "Together these used 18 vCPU-minutes."]}}